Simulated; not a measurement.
{"formula": "BiInO3", "space_group": "Pna2_1", "property": "point defect", "of": {"defect": "V on In's site"}, "method": {"name": "HSE06 supercell at one k-point, with the atoms held where r²SCAN left them after a search in PBEsol, and corrected for its size", "program": "VASP 6.6.1, with our DFT code for the band gap and the permittivities, and pydefect 0.10.1 for the correction", "known_error": "Twelve levels of V to Ni in five semiconductors, none an oxide or halide, lay 0.2 eV too near the valence band on average and up to 0.75."}, "notes": ["Charges from +2 to −4 were calculated, in a supercell of 80 atoms whose images lie 11.2 Å apart. There, at one mean-value k-point, away from Γ, VASP relaxed 38 defect structures with PBEsol, and then, with r²SCAN, the best at each charge that the defect held. A relaxation stops, often at its first step in the second functional, once it is predicted to gain under 4 meV more in the first or 8 meV in the second, and that gain is counted. One that runs out of steps may have up to 50 meV left. The size correction (after Kumagai and Oba) uses a static permittivity of 18 to 79 by axis.", "Only the nearest neighbours are listed, so longer bonds may be left out.", "The remaining notes are on the crystal's structure and ground state.", "With spin–orbit coupling a gap in r²SCAN is usually too narrow, so it needn't be nearer the real one than the gap without."], "caution": "Some of these results are doubtful; see the notes after them.", "structure": {"cell": {"a": 5.965, "b": 5.624, "c": 8.436}, "sites": [["Bi", "4a", 0.062, 0.0049, 0], ["In", "4a", 0.0023, 0.5023, 0.2208], ["O", "4a", 0.0457, 0.611, 0.4619], ["O", "4a", 0.1671, 0.163, 0.2254], ["O", "4a", 0.2045, 0.197, 0.6427]], "relaxed_in": "r²SCAN", "starting_structure": "a calculated one from the Materials Project"}, "values": {"host_band_gap_eV": 4.18, "stable_charges": [2, 1, 0, -1, -3, -4], "transition_levels": [{"charges": "+2/+1", "above_valence_band_eV": 1.4, "below_conduction_band_eV": 2.78}, {"charges": "+1/0", "above_valence_band_eV": 2.14, "below_conduction_band_eV": 2.04}, {"charges": "0/-1", "above_valence_band_eV": 3.09, "below_conduction_band_eV": 1.09}, {"charges": "-1/-3", "above_valence_band_eV": 3.76, "below_conduction_band_eV": 0.41}, {"charges": "-3/-4", "above_valence_band_eV": 4.03, "below_conduction_band_eV": 0.15}]}, "ground_state": {"method": "r²SCAN", "program": "our DFT code", "energy_above_hull_meV_per_atom": 29, "magnetic_order": "none"}, "notes_on_the_results": {"notes": ["VASP then ran HSE06 on seven of the defect's structures and on the perfect cell, with the atoms held. Those are the states that were stable in r²SCAN or might become so, and the hybrid hasn't tested any other charge. The valence-band top is the perfect cell's highest level, moved by r²SCAN's step from its k-point to the true top, and the gap of 4.2 eV is HSE06's by our DFT code. These values leave out spin–orbit coupling, which narrows the ground state's gap by 0.41 eV.", "As the Fermi level rises through the gap, the defect's charge goes from +2 to +1, then 0, then −1, then −3, then −4. (+2/+1) lies 1.40 eV above the valence-band top and 2.78 eV below the conduction-band bottom. (+1/0) lies 2.14 eV above the valence-band top and 2.04 eV below the conduction-band bottom. (0/−1) lies 3.09 eV above the valence-band top and 1.09 eV below the conduction-band bottom. (−1/−3) lies 3.76 eV above the valence-band top and 0.41 eV below the conduction-band bottom. It takes more than one electron at once (negative U), and there the charge −2 lies 0.47 eV higher. (−3/−4) lies 4.03 eV above the valence-band top and 0.15 eV below the conduction-band bottom.", "Counting from the valence-band top, the study from r²SCAN's energies, in the same gap, has (+2/+1) at 1.96 eV; (+1/0) at 2.45 eV; (0/−1) at 3.17 eV; (−1/−3) at 3.72 eV; (−3/−4) at 3.96 eV.", "At a charge of +2, it has 6 O at 1.71 to 2.30 Å, where In had 6 O at 2.14 to 2.29 Å. At a charge of +1, with one unpaired electron and 89% of the atoms' spin on one V, it has 6 O at 1.73 to 2.27 Å, where In had 6 O at 2.14 to 2.29 Å. At a charge of 0, with two unpaired electrons and 96% of the atoms' spin on one V, it has 6 O at 2.00 to 2.15 Å, where In had 6 O at 2.14 to 2.29 Å. At a charge of −1, with three unpaired electrons and 97% of the atoms' spin on one V, it has 6 O at 2.14 to 2.21 Å, where In had 6 O at 2.14 to 2.29 Å. At a charge of −3, with three unpaired electrons and 95% of the atoms' spin on one V, it has 6 O at 2.09 to 2.23 Å, where In had 6 O at 2.14 to 2.29 Å, and one O atom has moved 1.1 Å off its site.", "At a charge of +2, HSE06 leaves a force of 1.0 eV/Å, net of any in the perfect cell, on an atom, so that state might gain up to some tenths of an eV by relaxing.", "Where V has a partly filled d or f shell, its levels are less sure, since its structures and spins are r²SCAN's, and a hybrid too can misplace such a shell. That near the conduction-band bottom, and at so high a charge, (−3/−4) may not lie in the gap at all, given the error of the correction for the cell's size.", "In the study in r²SCAN, the last electron at a charge of −3 and −4 is bound hardly more deeply, if at all, than one that traps itself in the perfect crystal, which gains 0.51 eV with its self-interaction avoided. So it may belong or pass to the host, and those charges may not be stable. In such a compound of Bi, HSE06's gap may be too wide as well as too narrow, and the levels' depths err with it.", "The remaining notes are on the crystal's structure and ground state.", "Without spin–orbit coupling, a wide gap in r²SCAN of an oxide of Bi is typically within about 10% of the measured edge of absorption."]}, "run_times": {"this_property": ["Our DFT code, r²SCAN single point (20 atoms, 36 k-points): 16 s on 4 vCPUs (AMD EPYC).", "Our DFT code, HSE06 single point with band energies (20 atoms, 24 k-points, bands at 7 k-points): 2.0 min on 16 vCPUs (AMD EPYC).", "Our DFT code, r²SCAN single point with band energies (20 atoms, 64 k-points, bands at 4 k-points): 19 s on 4 vCPUs (AMD EPYC).", "Our DFT code, r²SCAN DFPT Γ-point phonons, permittivity and Born charges with their ground state (20 atoms, 36 k-points, further k-points of its own for the field's response): 62 s on 16 vCPUs (AMD EPYC).", "pydefect, finite-size charge corrections, 44 runs: 1 to 4 s each on 4 vCPUs (AMD EPYC), summing to 1.8 min.", "Its runs, timed or not, include those on the perfect crystal, and the semilocal search for the defect's structures."]}}